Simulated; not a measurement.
{"formula": "Y3Ga9Al2", "space_group": "Immm", "property": "relaxed structure and formation energy", "method": {"name": "r²SCAN", "program": "dft", "known_error": "On alloys and other crystals with few anions or none in our tests, it missed measured formation enthalpies by 0.05 eV per atom and volumes by 1.5% on average. Its competing phases and elements may have used any of our builds. Put on one zero, their energies agreed within 0.13 meV per atom in nine of ten, but about one magnetic run in fifty ended in another state."}, "notes": ["A learned potential took the relaxation's first steps, and DFT finished it. No distortion of lower symmetry was looked for, except any that an order of spins or orbitals brings, so the crystal may be unstable against one.", "The hull is built from a list of measured and predicted phases of these elements, in the same method. Most of those were relaxed by a learned potential and then loosely by DFT, which in a few left the potential's cell as it was.", "In our tests the cohesive energies of 22 transition metals missed by 0.4 eV per atom on average, and a compound carries its elements' errors in proportion.", "The states at the Fermi level are averaged over about 0.1 eV.", "A label such as Y1 counts that element's sites, in the structure's order.", "The formation energy is relative to hcp Y (ferromagnetic in r²SCAN, unlike the real metal; the moments lower that metal by about 40 meV per Y atom), α-Ga and fcc Al.", "Our list of phases has no other structure of this formula, so none was compared."], "structure": {"cell": {"a": 4.158, "b": 9.796, "c": 12.888}, "sites": [["Y", "2a", 0, 0, 0], ["Y", "4i", 0, 0, 0.3206], ["Ga", "2d", 0.5, 0, 0.5], ["Ga", "8l", 0, 0.2743, 0.1387], ["Ga", "8l", 0, 0.3726, 0.3325], ["Al", "4h", 0, 0.2209, 0.5]], "relaxed_in": "r²SCAN", "before_relaxation": {"source": "a calculated one from the Alexandria database", "space_group": "Immm", "cell": {"a": 4.174, "b": 9.984, "c": 12.952}, "sites": [["Y", "2a", 0, 0, 0], ["Y", "4i", 0, 0, 0.32], ["Ga", "2d", 0.5, 0, 0.5], ["Ga", "8l", 0, 0.2757, 0.1398], ["Ga", "8l", 0, 0.3741, 0.3337], ["Al", "4h", 0, 0.219, 0.5]]}}, "values": {"formation_energy_eV_per_atom": -0.474, "energy_above_hull_meV_per_atom": 31, "cohesive_energy_eV_per_atom": 3.69, "band_gap_eV": 0.0, "states_at_fermi_level_per_eV_per_atom": 0.24, "unenhanced_sommerfeld_coefficient_mJ_per_K2_per_mol_of_atoms": 0.57, "density_g_per_cm3": 6.0, "volume_Å3_per_atom": 18.75, "magnetic_order": "none", "dimensions_of_bonding": 3, "is_polar": false, "nearest_neighbours_Å": {"Ga–Ga": 2.5, "Ga–Al": 2.62, "Y–Ga": 3.08}, "neighbours": {"Y1": "12 Ga (4 at 3.23 and 8 at 3.25 Å) and 4 Al at 3.44 Å", "Y2": "14 Ga (10 at 3.08 to 3.13 and 4 at 3.57 to 3.65 Å) and 2 Al at 3.17 Å", "Ga1": "4 Ga at 2.84 Å, 4 Al at 3.00 Å and 4 Y at 3.11 Å [cuboctahedron]", "Ga2": "4 Ga (2 at 2.56, 1 at 2.68 and 1 at 2.84 Å), 2 Al at 2.74 Å and 4 Y (2 at 3.08, 1 at 3.23 and 1 at 3.57 Å)", "Ga3": "4 Ga (1 at 2.50, 2 at 2.56 and 1 at 2.68 Å), 1 Al at 2.62 Å and 4 Y (2 at 3.13 and 2 at 3.25 Å)", "Al": "8 Ga (2 at 2.62, 4 at 2.74 and 2 at 3.00 Å) and 4 Y (2 at 3.17 and 2 at 3.44 Å)"}, "lowest_mixture_of_other_formulas": [{"formula": "Y3Ga8", "space_group": "C2/m", "share_of_atoms": 0.707, "formation_energy_eV_per_atom": -0.64, "structure_is_by_analogy": true}, {"formula": "YGa6", "space_group": "P4/nbm", "share_of_atoms": 0.15, "formation_energy_eV_per_atom": -0.345, "structure_is_from": "the Materials Project"}, {"formula": "Al", "share_of_atoms": 0.143}], "energy_above_that_mixture_meV_per_atom": 31}, "notes_on_the_results": {"notes": ["The relaxed crystal is itself among the listed phases, one from Alexandria.", "No lower state came from starting with parallel or opposed spins.", "Its electrons could fill whole bands, but these overlap the next by at least 1.36 eV."]}, "run_times": {"relaxation_and_ground_state": ["The learned potential PET-MAD, first guess at the structure, which DFT may not use (14 atoms): 10 s on 4 vCPUs (Intel Xeon).", "r²SCAN single point, 4 runs (14 atoms): from 13 s (135 k-points, light settings) to 18 s (40 k-points, spin-polarised) on 4 vCPUs (AMD EPYC), summing to 62 s.", "r²SCAN single point, 9 runs: from 7 s (14 atoms, 135 k-points, spin-polarised, light settings) to 16 s (28 atoms, 90 k-points, spin-polarised, light settings) on 16 vCPUs (AMD EPYC), summing to 1.8 min.", "r²SCAN relaxation (14 atoms, 135 k-points, 6 steps): 15 s on 16 vCPUs (Intel Xeon).", "r²SCAN single point with band energies (14 atoms, 160 k-points, bands at 166 k-points): 16 s on 16 vCPUs (AMD EPYC).", "Together these used 41 vCPU-minutes."]}}